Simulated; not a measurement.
{"title": "Diffusion of Be through β-W, by vacancies", "series": ["Be in elemental metals, on the host's site", "Guests in β-W, on the host's site"], "method": "Plane-wave PAW DFT in our DFT code, in a neutral periodic cell of the ideal crystal, of fixed size, at 0 K, with no zero-point energy or spin–orbit coupling. The learned potential PET-OMat-S 1.0 proposed starting structures, and gives none of the values. r²SCAN relaxed them with quicker settings: a 2×2×2 k-mesh, a smearing of 0.2 eV, coarser grids, larger cores for a host's late metals, and plane waves that fade out around 390 eV. r²SCAN's energies are single points at those structures, on a 5×5×5 mesh (interpolated from a coarser one) with that cutoff at 390 eV and a search for lower electronic and magnetic states, and are extrapolated from a smearing of 0.1 eV to none. PBEsol, RPBE and optB86b-vdW gave single points on the coarse mesh, with spin only where r²SCAN has moments and with those structures stretched to each one's own lattice, and take r²SCAN's correction for the mesh.", "search": "The potential found 17 forms and tried 79 paths between them. r²SCAN then made 23 relaxations, screened the saddles that could matter by single points, and made 9 climbing-image elastic bands, from bent starts. No saddle's vibrations were calculated. The search allows one vacancy, within 5.1 Å of the guest, and at most one host atom on a wrong site, so it leaves out clusters of vacancies. This is diffusion through the perfect lattice, while in a real film grain boundaries are often much faster.", "definitions": "The migration barrier is the highest saddle of the lowest path found on which the guest can travel without end, over the defect's lowest form. The pair has to travel as a whole, so the vacancy must also get round the guest, or leave it and come back. A binding energy is positive where the two attract. The activation energies are the highest saddle over the lone guest on its site, with and without the cost of making the vacancy, and hold at low temperature while few guests are paired. But where a vacancy costs less than the binding energy, most guests on these sites are paired in equilibrium, so the one with equilibrium vacancies counts from the pair, and equals the migration barrier. Clusters aren't allowed for. A guest that prefers another sort of site has to pay that difference too. A removed host atom joins the host. A relaxation volume is by how much the defect would swell a free crystal, and directions are on the conventional cell's three axes.", "known_errors": "Against measurements, the main method's activation energies were 7% off on average (0.23 eV, and at worst 32% too low, for Pt in Pt) for self-diffusion in 9 metals, and 6% off on average (0.22 eV, and at worst 17% too high, for Al in Zr) for 14 solutes in Ni, W, Ti and Zr. Differences between guests in one host were off by 0.28 eV, which is 74% of their mean size, and 10 of the 11 over 0.3 eV had the right sign. That misses our mark for the differences. The barrier wasn't checked apart from the other terms. In tests, a final mesh 1.6 times as dense moved 9 barriers by 0.01 eV on average (0.4% of their size, and 0.03 eV at most), and 21 vacancies' formation energies by 0.03 eV on average (1.4% of their size, and 0.13 eV at most). Cells of twice the size moved 14 barriers by 0.09 eV on average (3.0% of their size, and 0.39 eV at most), and 12 vacancies' formation energies by 0.07 eV on average (2.3% of their size, and 0.29 eV at most). VASP in our DFT code's place moved 7 barriers by 0.01 eV on average (0.3% of their size, and 0.02 eV at most), and 4 vacancies' formation energies by 0.01 eV on average (0.3% of their size, and 0.02 eV at most). The search can miss a lower path or form. Of 53 routes that a test searched again, twice as hard and with other potentials, 4 ended with a saddle or a resting form over 0.1 eV lower, and 2 with one that much higher, by up to 23% of the barrier. Binding energies are less sure in proportion. The denser mesh moved 7 of them by 0.03 eV on average (9% of their size, and 0.06 eV at most), and the larger cells moved 10 by 0.04 eV (10%, and 0.14 eV at most).", "host": {"name": "β-W", "structure": "A15 (the β phase)", "space_group": "Pm-3n (223)", "r²SCAN lattice constants, Å": [5.054, 5.054, 5.054], "r²SCAN bulk modulus, GPa": 314, "supercell": "128 sites, at least 14.29 Å from their images"}, "values": {"migration barrier, eV": {"r²SCAN": 2.63, "PBEsol": 2.45, "RPBE": 2.38, "optB86b-vdW": 2.37}, "vacancy's formation energy, eV": {"r²SCAN": 3.76, "PBEsol": 3.75, "RPBE": 3.47, "optB86b-vdW": 3.61}, "activation energy with equilibrium vacancies, eV": {"r²SCAN": 6.34, "PBEsol": 6.19, "RPBE": 5.81, "optB86b-vdW": 5.96}, "binding energy of the lowest pair, eV": {"r²SCAN": 0.05, "PBEsol": 0.02, "RPBE": 0.04, "optB86b-vdW": 0.02}, "activation energy at a fixed concentration of vacancies, eV": {"r²SCAN": 2.58, "PBEsol": 2.43, "RPBE": 2.34, "optB86b-vdW": 2.35}, "the path's highest hop that moves the guest": {"in which": "the guest moves 3.46 Å", "its top over the lowest pair, eV": {"r²SCAN": 1.69, "PBEsol": 1.68, "RPBE": 1.49, "optB86b-vdW": 1.54}}, "directions": "That barrier is for travel within the (0 0 1) plane or any equivalent. A vacancy that goes further than 5.1 Å from the guest wasn't tried, and might open more directions at that barrier.", "migration barrier in all three dimensions (an upper bound), eV": {"r²SCAN": 2.74, "PBEsol": 2.58, "RPBE": 2.49, "optB86b-vdW": 2.49}, "agreement": "r²SCAN, PBEsol, RPBE and optB86b-vdW put the migration barrier from 2.37 to 2.63 eV, a spread of 10% of r²SCAN's value."}, "rates": {"about": "Each is log₁₀ of a rate in s⁻¹, as ν exp(−E/kT) with that functional's energy. ν is 2.8 THz, the frequency in a sine-shaped well of the limiting hop's r²SCAN height, length and mass. That leaves out the entropy and the number of equivalent hops, which can add two or more decades, and an error of 0.1 eV is 0.75 decades at 400 °C.", "one pair's passages over the highest saddle": {"100 °C": {"r²SCAN": -23.1, "PBEsol": -20.6, "RPBE": -19.7, "optB86b-vdW": -19.5}, "400 °C": {"r²SCAN": -7.3, "PBEsol": -5.9, "RPBE": -5.4, "optB86b-vdW": -5.3}, "800 °C": {"r²SCAN": 0.1, "PBEsol": 0.9, "RPBE": 1.2, "optB86b-vdW": 1.3}}, "one guest atom's, with equilibrium vacancies": {"100 °C": {"r²SCAN": -73.2, "PBEsol": -71.1, "RPBE": -66.1, "optB86b-vdW": -68.0}, "400 °C": {"r²SCAN": -35.1, "PBEsol": -33.9, "RPBE": -31.1, "optB86b-vdW": -32.2}, "800 °C": {"r²SCAN": -17.4, "PBEsol": -16.6, "RPBE": -14.9, "optB86b-vdW": -15.5}}}, "the lowest form, in r²SCAN": {"form": "The guest is on a site of W, 0.1 Å from its centre. Empty site: W (2.9 Å from the guest).", "guest's nearest atoms' distances, Å": {"W": [2.69, 2.71, 2.72, 2.72, 2.73, 2.73, 2.74, 2.8, 2.8, 2.84, 2.84]}, "guest's Bader charge, e": 0.92, "guest's Bader volume, Å³": 5.5, "guest's moment, μB": 0.0, "relaxation volume, Å³": -12.6, "atoms around the guest (x y z from it, Å)": "W -1.24 0.00 -2.39; W 1.29 0.00 -2.39; W 0.02 2.45 -1.17; W 0.02 -2.45 -1.17; W -2.42 1.27 0.09; W -2.42 -1.27 0.09; W -1.05 0.00 2.53; W 2.49 1.27 0.11; W 2.49 -1.27 0.11; W 0.01 2.49 1.35; W 0.01 -2.49 1.35"}, "the highest saddle, in r²SCAN": {"on a hop in which": "an atom of W moves 2.68 Å", "that atom's nearest atoms' distances, Å": {"W": [2.48, 2.57, 2.8, 2.85, 2.97, 2.97], "Be": [2.78]}, "guest's nearest atoms' distances, Å": {"W": [2.46, 2.49, 2.51, 2.69, 2.7, 2.78, 2.81, 2.81, 2.84, 3.07, 3.1]}, "guest's Bader charge, e": 1.35, "guest's Bader volume, Å³": 3.3, "guest's moment, μB": 0.0, "relaxation volume, Å³": -11.9, "atoms around the guest (x y z from it, Å)": "W 2.42 -0.12 -0.42; W -2.44 -0.17 -0.48; W -1.31 -0.15 2.14; W 1.23 2.36 -0.40; W 1.22 1.13 2.13; W 0.18 -0.98 -2.59; W -1.27 2.35 0.87; W 1.22 -1.40 2.12; W 1.17 -2.55 -0.43; W -1.27 2.25 -1.66; W -1.30 -2.66 0.91; W 1.36 1.17 -2.98; W -1.42 -2.74 -1.62"}, "path": {"about": "Energies here are r²SCAN's with the quicker settings, over form A, which is the lowest with the final ones. These hops can be repeated without end, and each round advances the guest by 3.57 Å along [1 1 0] on average.", "forms": {"A": {"energy, eV": 0.0, "form": "The guest is on a site of W, 0.1 Å from its centre. Empty site: W (2.9 Å from the guest)."}, "B": {"energy, eV": 0.98, "form": "The guest is on a site of W, 0.25 Å from its centre. Empty site: W (3.1 Å from the guest)."}, "C": {"energy, eV": 0.54, "form": "The guest is on a site of W, 0.2 Å from its centre. Empty site: W (3.3 Å from the guest)."}}, "hops": [{"from": "A", "to": "B", "in which": "the guest moves 3.15 Å", "top, eV": 1.43}, {"from": "B", "to": "C", "in which": "an atom of W moves 2.68 Å", "top, eV": 2.64}, {"from": "C", "to": "C", "in which": "the guest moves 3.46 Å", "top, eV": 1.69}, {"from": "C", "to": "B", "in which": "an atom of W moves 2.68 Å", "top, eV": 2.64}, {"from": "B", "to": "A", "in which": "the guest moves 3.15 Å", "top, eV": 1.43}, {"from": "A", "to": "A", "in which": "an atom of W moves 2.15 Å", "top, eV": 1.33}]}, "run_times": ["r²SCAN relaxation of the perfect supercell, in our DFT code (128 atoms): 149 s on 16 vCPUs (AMD EPYC).", "r²SCAN single points at the full cutoff, on the fine mesh with a search for lower electronic states, and on the coarse mesh, in our DFT code, 2 runs (127 to 128 atoms): 1,585 to 1,845 s each on 16 vCPUs (AMD EPYC).", "single points in PBEsol, RPBE, optB86b-vdW, in our DFT code, 2 runs (127 to 128 atoms): 244 to 515 s each on 8 vCPUs (AMD EPYC, Intel Xeon).", "relaxations of a reference crystal or molecule in each functional, in our DFT code, 6 runs (1 to 8 atoms): 4 to 27 s each on 8 vCPUs (AMD EPYC, Intel Xeon).", "a search for forms and paths with the learned potential PET-OMat-S 1.0, which only proposes structures (127 atoms): 1,022 s on 8 vCPUs (AMD EPYC).", "a stretch of the search for the lowest path, which is many r²SCAN relaxations and elastic bands, in our DFT code (127 atoms): 295 s on one H100.", "r²SCAN single points at the full cutoff, on the fine mesh with a search for lower electronic states, and on the coarse mesh, in our DFT code, 6 runs (127 to 128 atoms): 41 to 53 s each on one H100.", "single points in PBEsol, RPBE, optB86b-vdW, in our DFT code, 2 runs (127 to 128 atoms): 11 to 32 s each on one H100.", "a search for single sites' forms with the learned potential PET-OMat-S 1.0, which only proposes structures, 2 runs (127 to 128 atoms): 98 to 519 s each on 4 vCPUs (AMD EPYC).", "r²SCAN relaxations of one site, in our DFT code, 2 runs (127 to 128 atoms): 441 to 580 s each on 8 vCPUs (AMD EPYC 9755, Intel Xeon)."]}